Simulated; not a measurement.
{"what": "the F 1s, Al 2p, Ti 2p and C 1s XPS lines at a defect", "defect": "interstitial F", "place": "4.1 Å inside the electrode from interface 1", "stack": "monoclinic HfO₂(001) between Ti₃AlC(001) electrodes", "series": ["XPS lines: Interstitial F inside the electrode, for monoclinic HfO₂ between electrodes, by the electrode"], "model": "The clean cell has 276 atoms and an area of 132 Å², with sides of 11.5 and 11.6 Å. It repeats the electrode and the oxide with no vacuum, so it's a shorted capacitor with two interfaces, whose outer planes of metal are 18.8 Å apart. The electrode is 5 atomic planes of cubic antiperovskite Ti₃AlC(001), ending in its planes of Ti and Al, as a stand-in for TiAlC. It's strained by −1.7% and −3.0% in the plane, to fit the oxide, which has r²SCAN's lattice. The oxide has its exact formula, with no further oxygen for the electrode. From interface 1 to 2, its planes of 10 cations have 10, 20, 20, 20, 20, 20 and 10 O atoms before, between and after them. The learned potential PET-MAD annealed its faces from 2200 K, with springs that kept the electrode whole and the layers from mixing. r²SCAN took the lowest of 2 such stacks, tried 14 local disturbances on it (none of the last round lowered it by over 0.06 eV), and relaxed its atoms and period. It is one model, and a real interface has many structures.", "method": "XPS binding energies by ΔSCF in VASP 6.6.1, with plane waves to 420 eV and PAW potentials, in the meta-GGA r²SCAN, the meta-GGA LAK and the GGA PBEsol, each self-consistent. A binding energy is the total energy with one core electron taken from one atom, less the ground state's, with the atoms held. The valence electrons relax about the hole. The hole is spherical and has no spin, and the other core electrons are frozen, so there are no multiplets, spin–orbit splittings, satellites or widths. The structures were relaxed beforehand in our DFT code's r²SCAN. The runs have the one k-point (¼, ¼, 0), 0.2 eV of Gaussian smearing and no spin. The electron goes to the Fermi level, so the cell stays neutral. The hole's periodic images are removed by this study's own model of a Gaussian charge between grounded plates, with the oxide's calculated optical permittivity. The metal's electrons screen the hole, partly on its own atom, whose gain is counted in the bands within about 1 eV of the Fermi level. Holes are made only in the metal and within about 5.5 Å of it, since in so small a cell a further one and its images can pull the oxide's conduction band down to the Fermi level. The defect has the lowest form that a search found near its site, from starts that were built by rule or proposed by learned potentials. It's named as it was built, and its bonds show what it became. Only a few of the added and near atoms have a hole. Most near ones were picked for a bond to an added atom or for the largest change of their potential in our DFT code, so they aren't typical. The Fermi level sets its charge. Its own images are removed by that model too, with the static permittivity and a charge that is fitted to the far atoms' levels. The PAW files are Al_GW, C, F, Hf_sv_GW, O and Ti_sv. Where mixing didn't settle, a run went on by direct minimisation, and any error from FEXCP is that first try's.", "known_errors": "Against measurements, this study's HSE06 values (r²SCAN's at metals) were off on average by 0.32 eV (28.4%) in 55 shifts of atoms at interfaces or defects (with the right sign in 50 of the 51 of 0.3 eV or more), 0.33 eV (12.1%) in 16 shifts between layers (with the right sign in 16 of the 16 of 0.3 eV or more) and 0.42 eV (42% of a typical shift of 1 eV) in 38 lines counted from another element's or from a metal's Fermi level. Our marks are 25% with nine right signs in ten for each of the first two groups, and 0.5 eV for the third. By those, the first misses. Without GeO₂'s values, whose miss led us to change Ge's PAW file, the first group was 0.29 eV (26.6%) off, and the first misses. 49 more measured values have no calculated one. A measured peak's assignment to a bonding is itself often inferred, and some were measured on another shell, as Ga's and Ge's 3d. As a test of the frozen core, HSE06's shifts between gas molecules were set against all-electron ΔSCF in PySCF: F 1s was, on average over 9 shifts, 0.05 eV (3%) off, mostly too large; Al 2p was, on average over 2 shifts, 0.15 eV (12%) off; Ti 2p was, in one shift, 0.29 eV (7%) too large; C 1s was, on average over 6 shifts, 0.09 eV (2%) off, mostly too large. The oxide's binding energies include this model's interface dipole, and are probably too high: against 18 measurements, such stacks' barriers for electrons in our DFT code's HSE06 were 0.8 eV off on average (25%) with oxidised interfaces and 1.3 eV (42%) with stoichiometric ones, mostly too low. In r²SCAN, in two stacks on Ru, a 4 × 4 mesh of k-points lowered the metal's line by 0.12 to 0.13 eV, which can be most of a metal atom's shift, and six of the oxide's by up to 0.06 eV (6% of a shift of 1 eV). In four stacks, twice the area moved eight of the oxide's lines by −0.07 to +0.12 eV. It raised most those whose hole draws part of an electron into the oxide, as happens where the barrier is low. ", "notes": ["With spin, our DFT code's r²SCAN gives some of the clean stack's atoms moments of up to 0.7 μB, which these runs lack."], "conventions": "A shift is positive where the binding energy is higher, and counts from a layer's mean line in the clean stack: Al 2p, Ti 2p and C 1s from that of the electrode. A mean line is that of the layer's regular inner atoms, with their mean initial state and the mean screening of up to three of them. In the oxide they are those 3 to 5.5 Å from the metal, which screens them more than it would a thick film, and so unevenly that this zero is uncertain by a few tenths of an eV. A shift's initial-state part is that of the core's Kohn–Sham level in the ground state, and its final-state part is the rest, which comes from how the hole is screened. Each binding energy is calculated as a difference from the same line in a gas, and put on an absolute scale by the measured F 1s at 694.23 eV in HF (as given in Huang, J. Chem. Theory Comput., 20, 7990, 2024), Al 2p at 79.33 eV in Al(C₅H₇O₂)₃ (as given in Schaaf, Lawrence Berkeley Laboratory preprint LBL-4176, 1975, on an old scale that is probably about 0.2 eV low), Ti 2p₃/₂ at 465.4 eV in TiCl₄ (as given in Kahk, Faraday Discuss., 236, 364, 2022) and C 1s at 290.91 eV in CH₄ (as given in Huang, J. Chem. Theory Comput., 20, 7990, 2024). A shift uses no measured value. Bader charges are our DFT code's, in r²SCAN, without the hole. Atoms keep their numbers in the clean stack. A depth counts from the plane that divides two layers, which an interface's own atoms can lie on either side of. Added atoms follow the last. A change is an atom's binding energy with the defect, less its own in the clean stack. Places in Å count from the defect's centre, with z across the layers.", "mean_lines_of_the_clean_stack": [{"line": "Ti 2p", "layer": "electrode", "inner_atoms": 10, "of_which_a_hole_counts_in_the_mean": 1, "shift_eV": "the zero", "Ti 2p₃/₂ binding energy from the Fermi level, eV": {"r²SCAN": 454.18, "LAK": 454.11, "PBEsol": 454.59}, "standard_deviation_of_their_initial_state_shifts_in_PBEsol_eV": 0.14}, {"line": "Al 2p", "layer": "electrode", "inner_atoms": 8, "of_which_a_hole_counts_in_the_mean": 1, "shift_eV": "the zero", "Al 2p binding energy from the Fermi level, eV": {"r²SCAN": 72.07, "LAK": 72.11, "PBEsol": 72.38}, "standard_deviation_of_their_initial_state_shifts_in_PBEsol_eV": 0.1}, {"line": "C 1s", "layer": "electrode", "inner_atoms": 16, "of_which_a_hole_counts_in_the_mean": 1, "shift_eV": "the zero", "C 1s binding energy from the Fermi level, eV": {"r²SCAN": 281.98, "LAK": 282.0, "PBEsol": 282.34}, "standard_deviation_of_their_initial_state_shifts_in_PBEsol_eV": 0.04}], "the_same_atoms_in_the_clean_stack": [{"atom": "Al56", "place": "4.1 Å into the electrode from the electrode's outer plane at interface 1", "bonds_angstrom": {"Ti50": 2.787, "Ti42": 2.807, "Ti55": 2.817, "Ti52": 2.842, "Ti20": 2.848, "Ti60": 2.887, "Ti79": 2.891, "Ti39": 2.902, "Ti19": 3.015, "Ti59": 3.04, "Ti74": 3.053, "Ti34": 3.071}, "bader_charge": -1.37, "Al 2p shift, eV": {"r²SCAN": -0.09, "LAK": -0.09, "PBEsol": -0.09}, "parts_of_PBEsol's_shift_eV": {"initial_state": -0.09, "final_state": 0.0}, "Al 2p binding energy from the Fermi level, eV": {"r²SCAN": 71.99, "LAK": 72.01, "PBEsol": 72.29}}, {"atom": "Ti20", "place": "2.1 Å into the electrode from the electrode's outer plane at interface 2", "bonds_angstrom": {"C21": 2.023, "C36": 2.024, "Al3": 2.768, "Al56": 2.848, "Al43": 2.932, "Al16": 2.933}, "bader_charge": 1.24, "Ti 2p shift, eV": {"r²SCAN": -0.17, "LAK": -0.17, "PBEsol": -0.17}, "parts_of_PBEsol's_shift_eV": {"initial_state": -0.26, "final_state": 0.09}, "Ti 2p₃/₂ binding energy from the Fermi level, eV": {"r²SCAN": 454.01, "LAK": 453.94, "PBEsol": 454.41}}, {"atom": "C36", "place": "2.1 Å into the electrode from the electrode's outer plane at interface 2", "bonds_angstrom": {"Ti35": 2.024, "Ti20": 2.024, "Ti17": 2.046, "Ti34": 2.055, "Ti52": 2.1, "Ti12": 2.149}, "bader_charge": -2.31, "C 1s shift, eV": {"r²SCAN": -0.01, "LAK": -0.01, "PBEsol": -0.01}, "parts_of_PBEsol's_shift_eV": {"initial_state": -0.02, "final_state": 0.01}, "C 1s binding energy from the Fermi level, eV": {"r²SCAN": 281.97, "LAK": 282.0, "PBEsol": 282.33}}], "with_the_defect": [{"place": "4.1 Å into the electrode from the electrode's outer plane at interface 1", "new_bonds_angstrom": {"Ti20–F277": 2.14, "Ti42–F277": 2.13, "Ti52–F277": 2.13, "Al56–F277": 1.9, "Ti60–F277": 2.17}, "atoms_with_a_hole": [{"atom": "F277", "which": "added", "place": "4.1 Å into the electrode from the electrode's outer plane at interface 1", "bonds_angstrom": {"Al56": 1.902, "Ti52": 2.129, "Ti42": 2.133, "Ti20": 2.142, "Ti60": 2.168}, "bader_charge": -0.99, "F 1s binding energy from the Fermi level, eV": {"r²SCAN": 687.51, "LAK": 687.48, "PBEsol": 687.42}}, {"atom": "Al56", "which": "bonded to the added F", "place": "4.1 Å into the electrode from the electrode's outer plane at interface 1", "bonds_angstrom": {"F277": 1.902, "Ti50": 2.65, "Ti55": 2.659, "Ti39": 2.724, "Ti79": 2.736, "Ti19": 3.072, "Ti59": 3.129, "Ti34": 3.148, "Ti74": 3.158}, "bader_charge": -0.75, "Al 2p shift, eV": {"r²SCAN": 0.73, "LAK": 0.74, "PBEsol": 0.68}, "parts_of_PBEsol's_shift_eV": {"initial_state": 0.67, "final_state": 0.01}, "Al 2p binding energy from the Fermi level, eV": {"r²SCAN": 72.81, "LAK": 72.84, "PBEsol": 73.06}, "change_eV": {"r²SCAN": 0.82, "LAK": 0.83, "PBEsol": 0.77}, "parts_of_PBEsol's_change_eV": {"initial_state": 0.76, "final_state": 0.01}}, {"atom": "Ti20", "which": "bonded to the added F", "place": "2.1 Å into the electrode from the electrode's outer plane at interface 2", "bonds_angstrom": {"C21": 2.022, "C36": 2.023, "F277": 2.142, "Al3": 2.768, "Al16": 2.88}, "bader_charge": 1.28, "Ti 2p shift, eV": {"r²SCAN": 0.07, "LAK": 0.07, "PBEsol": 0.06}, "parts_of_PBEsol's_shift_eV": {"initial_state": 0.02, "final_state": 0.04}, "Ti 2p₃/₂ binding energy from the Fermi level, eV": {"r²SCAN": 454.25, "LAK": 454.19, "PBEsol": 454.65}, "change_eV": {"r²SCAN": 0.24, "LAK": 0.24, "PBEsol": 0.23}, "parts_of_PBEsol's_change_eV": {"initial_state": 0.28, "final_state": -0.05}}, {"atom": "C36", "which": "3.0 Å from the defect's centre", "place": "2.1 Å into the electrode from the electrode's outer plane at interface 2", "bonds_angstrom": {"Ti20": 2.023, "Ti35": 2.026, "Ti17": 2.062, "Ti34": 2.063, "Ti52": 2.096, "Ti12": 2.153}, "bader_charge": -2.32, "C 1s shift, eV": {"r²SCAN": 0.06, "LAK": 0.06, "PBEsol": 0.06}, "parts_of_PBEsol's_shift_eV": {"initial_state": 0.05, "final_state": 0.01}, "C 1s binding energy from the Fermi level, eV": {"r²SCAN": 282.04, "LAK": 282.06, "PBEsol": 282.4}, "change_eV": {"r²SCAN": 0.07, "LAK": 0.07, "PBEsol": 0.07}, "parts_of_PBEsol's_change_eV": {"initial_state": 0.07, "final_state": 0.0}}], "near_atoms_angstrom": {"F277": [0.0, 0.0, 0.0], "Al56": [1.33, 1.36, -0.03], "Ti52": [1.26, -1.71, -0.05], "Ti42": [-1.69, 1.3, 0.02], "Ti20": [-0.23, -0.21, -2.12], "Ti60": [-0.24, -0.23, 2.14], "Al43": [-1.9, -1.9, -0.04], "C76": [1.11, -1.72, 2.05], "C21": [-1.7, 1.17, -2.12], "C36": [1.12, -1.72, -2.14], "C61": [-1.72, 1.18, 2.18], "Ti74": [2.62, -0.32, 2.31], "Ti19": [-0.31, 2.65, -2.29], "Ti59": [-0.33, 2.68, 2.27], "Ti34": [2.63, -0.33, -2.35], "Ti22": [-3.14, -0.3, -1.95], "Ti62": [-3.13, -0.32, 1.98]}, "PBEsol's initial-state changes of the near atoms' lines, with no hole, eV": {"Al56 2p": 0.76, "Ti52 2p": 0.24, "Ti42 2p": 0.24, "Ti20 2p": 0.28, "Ti60 2p": 0.24, "Al43 2p": 0.09, "C76 1s": 0.04, "C21 1s": 0.06, "C36 1s": 0.07, "C61 1s": 0.06, "Ti74 2p": 0.0, "Ti19 2p": -0.02, "Ti59 2p": 0.01, "Ti34 2p": -0.01, "Ti22 2p": 0.04, "Ti62 2p": 0.03}}], "agreement_of_the_functionals_on_the_changes": {"margin": 0.1, "all methods": {"on_each_atom's_sign": {"agree": 2, "disagree": 0, "too_close_to_tell": 1}, "on_each_pair's_order": {"agree": 3, "disagree": 0}}, "LAK against r²SCAN": {"on_each_atom's_sign": {"agree": 2, "disagree": 0, "too_close_to_tell": 1}, "on_each_pair's_order": {"agree": 3, "disagree": 0}, "mean_difference": 0.00333, "mean_absolute_difference_as_percent_of_the_mean_size": 0.9, "mean_absolute_difference_in_changes_between_atoms_as_percent_of_their_mean_size": 1.3}, "PBEsol against r²SCAN": {"on_each_atom's_sign": {"agree": 2, "disagree": 0, "too_close_to_tell": 1}, "on_each_pair's_order": {"agree": 3, "disagree": 0}, "mean_difference": -0.02, "mean_absolute_difference_as_percent_of_the_mean_size": 5.3, "mean_absolute_difference_in_changes_between_atoms_as_percent_of_their_mean_size": 6.7}}, "median minutes for one hole on 32 CPUs, with each functional starting from the last one's orbitals": {"PBEsol": 19.7, "r²SCAN": 15.3, "LAK": 14.6}, "run_times": ["single points of the ground state in VASP, in PBEsol, then r²SCAN, then LAK, 2 runs (276 to 277 atoms): 2,497 to 4,278 s each on 32 vCPUs (AMD EPYC, Intel Xeon).", "single points with a core hole in VASP, in PBEsol, then r²SCAN, then LAK, 10 runs (276 to 277 atoms): 2,118 to 5,839 s each on 32 vCPUs (AMD EPYC, Intel Xeon)."]}